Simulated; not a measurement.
{"formula": "CaLa2Ag6", "space_group": "P6/mmm", "property": "relaxed structure and formation energy", "method": {"name": "r²SCAN", "program": "dft", "known_error": "On alloys and other crystals with few anions or none in our tests, it missed measured formation enthalpies by 0.05 eV per atom and volumes by 1.5% on average. Its competing phases and elements may have used any of our builds. Put on one zero, their energies agreed within 0.13 meV per atom in nine of ten, but about one magnetic run in fifty ended in another state."}, "notes": ["A learned potential took the relaxation's first steps, and DFT finished it. No distortion of lower symmetry was looked for, except any that an order of spins or orbitals brings, so the crystal may be unstable against one.", "The hull is built from a list of measured and predicted phases of these elements, in the same method. Most of those were relaxed by a learned potential and then loosely by DFT, which in a few left the potential's cell as it was.", "In our tests the cohesive energies of 22 transition metals missed by 0.4 eV per atom on average, and a compound carries its elements' errors in proportion.", "The states at the Fermi level are averaged over about 0.1 eV.", "The formation energy is relative to fcc Ca, double hcp La and fcc Ag.", "Our list of phases has no other structure of this formula, so none was compared."], "structure": {"cell": {"a": 8.269, "c": 3.706}, "sites": [["Ca", "1a", 0, 0, 0], ["La", "2c", "1/3", "2/3", 0], ["Ag", "6k", 0.3315, 0, 0.5]], "relaxed_in": "r²SCAN", "before_relaxation": {"source": "a calculated one from the Alexandria database", "space_group": "P6/mmm", "cell": {"a": 8.363, "c": 3.676}, "sites": [["Ca", "1a", 0, 0, 0], ["La", "2c", "1/3", "2/3", 0], ["Ag", "6k", 0.3318, 0, 0.5]]}}, "values": {"formation_energy_eV_per_atom": -0.27, "energy_above_hull_meV_per_atom": 23, "cohesive_energy_eV_per_atom": 3.29, "band_gap_eV": 0.0, "states_at_fermi_level_per_eV_per_atom": 0.76, "unenhanced_sommerfeld_coefficient_mJ_per_K2_per_mol_of_atoms": 1.8, "density_g_per_cm3": 7.3, "volume_Å3_per_atom": 24.39, "magnetic_order": "none", "dimensions_of_bonding": 3, "is_polar": false, "nearest_neighbours_Å": {"Ag–Ag": 2.74, "Ca–Ag": 3.31, "La–Ag": 3.33}, "neighbours": {"Ca": "12 Ag at 3.31 Å and 2 Ca at 3.71 Å", "La": "12 Ag at 3.33 Å and 2 La at 3.71 Å", "Ag": "3 Ag (2 at 2.74 and 1 at 2.79 Å), 2 Ca at 3.31 Å and 4 La at 3.33 Å"}, "lowest_mixture_of_other_formulas": [{"formula": "CaLaAg4", "space_group": "Imm2", "share_of_atoms": 0.667, "formation_energy_eV_per_atom": -0.29, "structure_is_from": "OQMD"}, {"formula": "LaAg2", "space_group": "Imma", "share_of_atoms": 0.333, "formation_energy_eV_per_atom": -0.3, "structure_is_from": "the Materials Project"}], "energy_above_that_mixture_meV_per_atom": 23}, "notes_on_the_results": {"notes": ["The relaxed crystal is itself among the listed phases, one from Alexandria.", "No lower state came from starting with parallel or opposed spins."]}, "run_times": {"relaxation_and_ground_state": ["The learned potential PET-MAD, first guess at the structure, which DFT may not use (9 atoms): 12 s on 4 vCPUs (AMD EPYC).", "r²SCAN single point, 9 runs (9 atoms): from 11 s (250 k-points, light settings) to 32 s (250 k-points, spin-polarised, light settings) on 4 vCPUs (AMD EPYC), summing to 3.3 min.", "r²SCAN single point, 6 runs (18 atoms, spin-polarised, light settings): from 8 s (5×5×5 k-mesh) to 42 s (180 k-points) on 16 vCPUs (AMD EPYC), summing to 1.9 min.", "r²SCAN relaxation (9 atoms, 250 k-points, 5 steps): 22 s on 4 vCPUs (AMD EPYC).", "r²SCAN relaxation (9 atoms, 504 k-points, 4 steps): 11 s on 16 vCPUs (AMD EPYC).", "r²SCAN single point with band energies (9 atoms, 275 k-points, bands at 108 k-points): 10 s on 16 vCPUs (AMD EPYC).", "Together these used 52 vCPU-minutes."]}}